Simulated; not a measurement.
{"formula": "Mg3Pt12Cu", "space_group": "P4/mmm", "property": "Bader charges", "method": {"name": "r²SCAN, with Bader's analysis of the density", "program": "our DFT code", "known_error": "In our tests on over 100 crystals, our DFT code's and VASP's mean charges of an element differed by 0.01 e in the median, and by about 0.3 e at most, in perchlorates, where our DFT code's match a calculation with all the electrons."}, "notes": ["Sites are numbered by element in the order of the structure's list, and are given only where an element's atoms differ by 0.05 e or more.", "A Bader charge is not an oxidation state: in a salt it's usually smaller, and in an alloy it also counts how the atoms share the space.", "Our own script averages the atoms' charges, and gives any maximum of the density on a bond between two like atoms of a non-metal or metalloid to those atoms.", "Electrons between the atoms, as in an electride, count as an atom's unless the density has a maximum there.", "The values leave out spin–orbit coupling."], "values": {"mean_charges_e": {"Mg": 1.66, "Pt": -0.46, "Cu": 0.51}, "charges_of_unlike_sites_e": {"Pt1": -0.56, "Pt2": -0.18, "Pt3": -0.55, "Pt4": -0.55, "Pt5": -0.37}, "mean_basin_volumes_Å3": {"Mg": 4.9, "Pt": 17.9, "Cu": 10.0}}, "structure": {"cell": {"a": 3.913, "c": 15.662}, "sites": [["Mg", "1a", 0, 0, 0], ["Mg", "2g", 0, 0, 0.2519], ["Pt", "1c", 0.5, 0.5, 0], ["Pt", "1d", 0.5, 0.5, 0.5], ["Pt", "2h", 0.5, 0.5, 0.2521], ["Pt", "4i", 0, 0.5, 0.1258], ["Pt", "4i", 0, 0.5, 0.3783], ["Cu", "1b", 0, 0, 0.5]], "relaxed_in": "r²SCAN", "starting_structure": "a calculated one from the Alexandria database"}, "ground_state": {"method": "r²SCAN", "program": "our DFT code", "energy_above_hull_meV_per_atom": 0, "magnetic_order": "none"}, "run_times": {"this_property": ["Our DFT code, r²SCAN single point with Bader charges (16 atoms, 864 k-points): 26 s on 16 vCPUs (AMD EPYC)."]}}